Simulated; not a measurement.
{"formula": "Ba2RhAuGe", "space_group": "P4/nmm", "property": "plasma frequency and Fermi velocity", "method": {"name": "r²SCAN", "program": "The DFT code and BoltzTraP2 26.3.1", "known_error": "In our tests on 28 metals, its plasma frequencies missed the measured ones by 13% in the median and were mostly too high, most of all in the magnets Fe and FeSn, at 1.7 and 2.6 times the measured."}, "notes": ["BoltzTraP2 interpolated the bands from 459 irreducible k-points. The sums over the Fermi surface are at 300 K, without spin–orbit coupling. The plasma frequency is Drude's, unscreened. All electrons are taken to have one mean free path λ, which isn't calculated. Correlations that make electrons heavier are left out."], "structure": {"origin_choice": 2, "cell": {"a": 4.404, "c": 16.1}, "sites": [["Ba", "2c", 0.25, 0.25, 0.1681], ["Ba", "2c", 0.25, 0.25, 0.5937], ["Rh", "2a", 0.75, 0.25, 0], ["Au", "2c", 0.25, 0.25, 0.3812], ["Ge", "2c", 0.25, 0.25, 0.9265]], "relaxed_in": "r²SCAN", "starting_structure": "a calculated one from the Alexandria database"}, "values": {"plasma_frequency_eV": 1.65, "rms_fermi_velocity_1e5_m_per_s": 2.05, "resistivity_times_mean_free_path_1e-16_ohm_m2": 41.6, "lowest_plasma_frequency_eV": 1.43, "highest_plasma_frequency_eV": 1.75, "resistivity_times_mean_free_path_along_best_axis_1e-16_ohm_m2": 38.5, "resistivity_times_mean_free_path_along_worst_axis_1e-16_ohm_m2": 49.8}, "ground_state": {"method": "r²SCAN", "program": "dft", "energy_above_hull_meV_per_atom": 64, "magnetic_order": "none"}, "notes_on_the_results": {"notes": ["The plasma frequency is 1.75 eV in the ab plane and 1.43 along c, with a root mean square of 1.65. On their own k-mesh, these sums have 0.78 states per eV and atom at the Fermi level.", "The resistivity times λ is 38.5 × 10⁻¹⁶ Ω m² in the ab plane and 49.8 along c, with a harmonic mean of 41.6."]}, "run_times": {"this_property": ["r²SCAN single point with band energies (10 atoms, 243 k-points, bands at 40 k-points): 37 s on 4 vCPUs (Intel Xeon).", "r²SCAN single point with band energies, 6 runs (10 atoms, 243 k-points): from 7 s (bands at 180 k-points) to 14 s (bands at 320 k-points) on 16 vCPUs (AMD EPYC), summing to 74 s.", "BoltzTraP2, band interpolation and Boltzmann transport, 4 runs (10 atoms, 6 bands): from 3 s (40 irreducible k-points) to 5 s (459 irreducible k-points) on 4 vCPUs (AMD EPYC), summing to 14 s.", "Together these used 23 vCPU-minutes."]}}